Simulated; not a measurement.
{"material": "amorphous Ge₃₂Te₄₀Se₂₈", "family": "selector and phase-change alloys", "design": {"base": "Ge", "second": "Te", "second_percent": 40, "third": "Se", "third_percent": 28, "fourth": null, "fourth_percent": 0}, "nominal_atomic_percent": {"Ge": 32.0, "Se": 28.0, "Te": 40.0}, "method": "One cell of this glass, which learned potentials quenched from the melt and DFT then relaxed. One cell's values scatter about the glass's. The melts were cooled under a load, which was chosen to bring six trial glasses near their measured densities. So fast a quench leaves more disorder than a real glass has, and the composition may really crystallise or unmix. VASP then calculated the cells in r²SCAN+rVV10 at one k-point, without spin. A cell counts as relaxed if no force is over 0.15 eV/Å. A learned potential proposes how the ions follow a strain or a field, and directions in which it slides are pinned. That can leave one cell's modulus a fifth too high. The moduli are Voigt's averages, an upper bound. Neighbours are counted within 0.4 Å of the sum of their covalent radii but not across four-membered rings, and their means are over the atoms. The mean bond length averages each kind of bond's median. The formation energy is from the elements' crystals and molecules, whose runs had their own cutoff and k-meshes, with no correction. The electrons' responses are plain r²SCAN's. The spectrum is of independent electrons on a finer mesh, with the empty bands raised by HSE06's shift. Tauc's line is fitted where α is 100,000 to 400,000 per cm. The index is at 1550 nm, from that spectrum alone. The index leaves out the defects' absorption, below the Tauc gap or under 0.25 eV in r²SCAN. A nearly gapless cell's index can be a fifth from the others'.", "check_against_measurements": {"summary": "Against measurements on chalcogenide films and glasses, this method's mean error, and its root-mean-square error in a change, were: density 3% low and 4% (32 cases, and 1 with no value); Young's modulus 14% low and 20% (32 cases); index 7% high and 11% (18 cases); dielectric constant κ 4% high and 24% (8 cases, and 2 with no value); Tauc gap 22% low and 29% (27 cases). Over amorphous materials of all sorts, they were 1% high and 2% for 50 bond lengths, and 1% high and 13% for 53 coordination numbers. Between like materials the Tauc gap did no better than predicting no change. There were too few cases to judge dielectric constant κ. No formation energy or thermal conductivity was compared.", "properties": {"density": {"bar": "met", "least_change_taken_as_resolved": "10%"}, "Young's modulus": {"bar": "missed, with an error in a change of 20%, against a bar of 13% and 44% for predicting no change", "least_change_taken_as_resolved": "22%"}, "refractive index": {"bar": "missed, with an error in a change of 11%, against a bar of 3.5% and 22% for predicting no change", "least_change_taken_as_resolved": "13%"}, "mean bond length": {"bar": "missed, with an error in a change of 2.7% among films, against a bar of 2% and 22% for predicting no change", "least_change_taken_as_resolved": "4%"}, "mean coordination number": {"bar": "missed, with an error in a change of 13% (15% among films), against a bar of 10% and 69% for predicting no change", "least_change_taken_as_resolved": "17%"}}, "failed": {"Tauc gap, between like materials": "an error in a change of 29%, against a bar of 9% and 24% for predicting no change"}}, "atoms_in_the_cell": {"Ge": 32, "Se": 28, "Te": 40}, "density_g_per_cm3": 4.804, "youngs_modulus_gpa": 16.527, "mean_coordination": 2.68, "mean_bond_length_angstrom": 2.54, "formation_energy_ev_per_atom": -0.051, "bulk_modulus_gpa": 14.889, "shear_modulus_gpa": 6.284, "failures": [], "structure_from_the_learned_potential": {"cubic_cell_side_angstrom": 14.859, "positions_angstrom": {"Ge": [[14.466, 2.221, 13.681], [2.24, 1.925, 10.154], [8.933, 12.602, 1.653], [5.243, 1.431, 7.521], [11.889, 2.484, 7.293], [1.13, 5.223, 12.097], [11.004, 6.194, 8.006], [2.502, 10.532, 2.677], [11.876, 0.22, 0.775], [7.44, 11.026, 9.722], [11.608, 6.901, 2.182], [6.09, 2.135, 11.378], [14.583, 5.832, 3.254], [12.764, 8.783, 9.761], [9.939, 12.348, 7.585], [1.566, 9.858, 8.587], [8.781, 8.982, 2.625], [13.138, 1.732, 10.216], [13.76, 14.439, 6.974], [1.019, 13.655, 1.259], [9.95, 6.613, 10.739], [1.118, 8.82, 11.976], [5.113, 8.602, 11.613], [1.519, 12.101, 5.939], [14.398, 14.636, 13.159], [6.674, 5.142, 11.16], [14.156, 4.124, 0.5], [7.221, 14.516, 13.936], [1.655, 8.255, 5.542], [4.622, 12.935, 1.118], [6.611, 3.234, 4.154], [9.031, 1.637, 1.66]], "Se": [[4.352, 0.712, 10.727], [2.388, 8.195, 3.237], [8.82, 6.882, 8.676], [8.548, 5.835, 12.465], [8.814, 12.737, 14.165], [8.893, 3.287, 3.297], [7.149, 3.386, 9.64], [9.926, 7.264, 3.837], [12.788, 2.998, 12.194], [7.991, 0.824, 12.061], [1.547, 13.643, 13.811], [3.788, 10.763, 0.683], [9.66, 11.831, 9.873], [6.005, 12.915, 9.857], [13.73, 7.947, 2.538], [5.443, 3.935, 12.807], [5.038, 13.648, 13.722], [3.211, 8.368, 7.302], [11.021, 8.616, 11.406], [12.286, 8.135, 7.508], [10.193, 14.479, 2.581], [10.665, 2.176, 0.029], [6.874, 1.076, 0.95], [0.208, 13.768, 4.969], [1.246, 4.655, 1.819], [0.138, 10.05, 6.002], [3.071, 14.413, 2.233], [11.711, 5.18, 10.029]], "Te": [[13.834, 6.095, 13.619], [9.21, 10.211, 6.313], [5.77, 6.366, 2.202], [14.133, 0.649, 2.072], [2.049, 2.886, 13.208], [11.996, 0.838, 5.341], [5.601, 0.975, 4.819], [0.117, 11.347, 2.074], [6.071, 13.486, 7.376], [14.183, 10.458, 12.778], [8.295, 8.137, 0.238], [6.643, 12.563, 2.946], [12.42, 4.339, 2.614], [2.897, 4.495, 9.455], [12.458, 12.012, 7.102], [6.785, 9.823, 7.473], [3.34, 3.593, 6.891], [14.709, 14.533, 10.584], [4.807, 7.468, 13.9], [2.494, 12.574, 8.24], [5.445, 6.914, 9.691], [10.591, 10.871, 2.576], [3.138, 10.269, 11.139], [2.573, 0.892, 7.377], [10.767, 4.499, 6.09], [0.134, 7.386, 9.994], [3.739, 11.541, 4.719], [10.807, 1.148, 9.268], [6.423, 9.539, 3.658], [1.933, 7.156, 13.931], [6.995, 5.115, 5.967], [7.252, 9.968, 12.057], [13.463, 11.278, 10.057], [14.19, 3.199, 8.322], [10.953, 7.547, 14.613], [0.449, 5.939, 5.73], [12.138, 13.44, 13.656], [5.177, 6.87, 4.873], [4.817, 3.82, 2.394], [8.664, 14.446, 6.652]]}}, "structure_relaxed_by_dft": {"cubic_cell_side_angstrom": 14.936, "positions_angstrom": {"Ge": [[14.616, 1.913, 14.7], [2.197, 1.898, 10.674], [9.264, 12.81, 1.746], [5.205, 1.357, 8.003], [11.954, 2.472, 7.15], [0.998, 4.994, 12.446], [10.986, 6.158, 8.073], [2.582, 10.584, 2.656], [12.156, 1.416, 14.205], [7.438, 11.019, 9.705], [11.57, 7.03, 2.25], [6.319, 2.076, 11.589], [14.561, 6.064, 3.382], [12.8, 8.844, 9.71], [9.833, 12.296, 7.488], [1.595, 9.886, 8.589], [8.921, 9.222, 2.668], [12.99, 1.551, 10.173], [13.855, 14.558, 6.869], [1.431, 13.766, 1.062], [9.934, 6.706, 10.799], [1.076, 8.857, 11.926], [5.101, 8.488, 11.53], [1.549, 12.137, 5.962], [14.639, 14.794, 13.096], [6.768, 5.106, 11.302], [14.176, 4.275, 0.626], [7.404, 14.383, 14.023], [1.683, 8.342, 5.568], [4.937, 12.715, 0.986], [6.465, 3.105, 4.235], [9.075, 1.524, 1.704]], "Se": [[4.499, 0.77, 10.94], [2.33, 8.273, 3.243], [8.794, 6.879, 8.723], [8.564, 6.005, 12.594], [9.008, 12.63, 14.347], [8.742, 3.143, 3.399], [7.423, 3.333, 9.868], [9.804, 7.325, 3.825], [12.604, 2.751, 12.187], [8.176, 0.659, 12.179], [1.74, 13.703, 13.652], [4.025, 10.557, 0.738], [9.618, 11.952, 9.843], [5.923, 12.838, 9.963], [13.609, 8.17, 2.749], [5.63, 3.873, 13.006], [5.321, 13.335, 13.658], [3.285, 8.469, 7.284], [11.04, 8.719, 11.379], [12.369, 8.007, 7.483], [10.347, 14.693, 2.664], [10.178, 2.664, 14.88], [6.92, 0.761, 1.025], [0.322, 13.818, 4.95], [1.154, 5.049, 1.873], [0.134, 10.119, 6.021], [3.531, 14.335, 2.011], [11.632, 5.17, 10.136]], "Te": [[13.657, 5.978, 13.634], [9.339, 9.928, 6.564], [5.866, 6.106, 2.029], [0.094, 0.793, 2.075], [2.037, 2.999, 13.904], [12.612, 1.181, 5.039], [5.217, 1.058, 5.167], [0.328, 11.517, 1.848], [5.675, 13.478, 7.5], [14.227, 10.627, 12.544], [8.384, 8.423, 0.292], [6.864, 12.67, 2.942], [12.423, 4.542, 2.753], [2.235, 4.585, 9.943], [12.345, 12.186, 6.836], [6.767, 9.883, 7.445], [3.53, 3.83, 7.467], [14.796, 14.578, 10.48], [4.659, 7.424, 13.844], [2.52, 12.64, 8.281], [5.44, 6.683, 9.713], [10.772, 11.037, 2.811], [3.183, 10.213, 11.054], [2.482, 1.238, 7.823], [10.611, 4.467, 6.165], [0.063, 7.368, 10.031], [3.757, 11.6, 4.734], [10.841, 0.819, 8.886], [6.582, 9.895, 3.659], [1.8, 7.215, 13.937], [6.959, 5.144, 5.879], [7.26, 9.846, 11.994], [13.501, 11.389, 9.86], [14.046, 3.293, 8.495], [11.031, 7.827, 14.762], [0.574, 6.003, 5.783], [12.324, 13.769, 13.751], [5.294, 6.952, 4.59], [4.703, 3.677, 2.416], [8.333, 14.251, 6.575]]}}, "run_times": ["melt and quench on a learned NEP in LAMMPS, and an anneal on PET-MAD-S 1.6, 6 runs (100 atoms): 1,005 to 1,067 s each on 4 vCPUs (AMD EPYC).", "r²SCAN+rVV10 relaxation in VASP, 6 runs (100 atoms): 582 to 2,028 s each on 16 vCPUs (AMD EPYC, Intel Xeon).", "r²SCAN response to a field in VASP, 4 runs (100 atoms): 1,343 to 4,058 s each on 16 vCPUs (AMD EPYC, Intel Xeon).", "r²SCAN+rVV10 force constants in VASP, 4 runs (100 atoms): 549 to 784 s each on 16 vCPUs (AMD EPYC).", "r²SCAN+rVV10 elastic constants in VASP, 6 runs (100 atoms): 669 to 1,291 s each on 16 vCPUs (AMD EPYC, Intel Xeon).", "HSE06 levels in VASP, 4 runs (100 atoms): 179 to 266 s each on 16 vCPUs (AMD EPYC, Intel Xeon).", "r²SCAN optical spectrum in VASP, 4 runs (100 atoms): 446 to 829 s each on 16 vCPUs (AMD EPYC, Intel Xeon)."]}